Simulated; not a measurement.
{"material": "amorphous SiO₂/largely crystalline HfO₂ with an oxide layer of 50% Ba and 50% V", "family": "dipole layers between amorphous silica and largely crystalline hafnia", "design": {"dopant": "Ba", "codopant": "V", "share": 50}, "added_cations_1e14_per_cm2": {"Ba": 3.63, "V": 3.63}, "method": "Learned potentials made this structure. NEP89 quenched the two films, and PET-MAD relaxed them, and then, with every mass set to 25 u, melted the middle of the stack at 5000 K, held it at 3200 K for 4.5 ps, cooled it to 1400 K in 9 ps and then to 100 K, and relaxed it. r²SCAN at 500 eV (PAW, Γ point, dipole correction) then relaxed it for up to 12 steps, towards 0.12 eV/Å. Atoms tagged 0 stayed where the potentials put them, and those tagged 2 moved as one body. The undoped stacks' and crystalline oxides' values were calculated beforehand in the DFT code, with the same PAW files. A threshold shift is the vacuum step of a blank, which is the same stack with a layer of HfO₂, less this stack's.", "check_against_measurements": "This method missed its check: for six elements, differences between mean shifts were 0.32 V off, where 0.25 was allowed and predicting no change gives 0.44. That supports a large change's direction, and not its size. The other quantities are unchecked. No measured shift was compared for Ba. No measured shift was compared for V.", "limits": "There is no silicon channel, gate metal or fixed charge, and the layer was put at the interface by hand. The potentials have no explicit long-range electrostatics. PET-MAD's energies favour large dipoles more than r²SCAN's do, so it probably exaggerates differences between layers. The slab's free faces can set its gap. The melt's height is fixed by an assumed volume for each oxide, which the added thickness mostly repeats.", "note": "This is one small glass. Its step scatters from glass to glass by 0.6 to 1.2 V, depending on the layer, so only the mean of many is a prediction. A state's shares are as the DFT code divides it among the atoms, and another division would give other shares.", "zero_of_the_shifts": "The blank only adds HfO₂ to HfO₂, which should shift nothing, yet its vacuum step lies 0.26 ± 0.05 V from that of the stack with no layer, for an unknown cause. So the zero of these shifts is unsure by about that much, and those from the blank were mostly more negative than the measured ones.", "threshold_shift_of_all_cells_V": {"mean": -0.621, "standard_error": 0.083, "cells": 127, "mean_from_the_stack_with_no_layer": -0.362}, "r2SCAN": {"vacuum_step_hafnia_less_silica_eV": -1.265, "slab_gap_eV": 2.172, "highest_filled_state_shares": {"Si": 0.03, "O": 0.94, "Hf": 0.0, "Ba": 0.03, "V": 0.0}, "lowest_empty_state_shares": {"Si": 0.0, "O": 0.3, "Hf": 0.05, "Ba": 0.0, "V": 0.65}, "threshold_shift_V": -0.71, "largest_force_left_eV_per_angstrom": 0.118, "dopants": {"Ba": {"effective_coordination_number": 5.96, "oxygen_bond_angstrom": 2.748, "share_of_its_oxygens_on_Si": 0.59, "share_of_its_oxygens_on_Hf": 0.32}, "V": {"effective_coordination_number": 3.73, "oxygen_bond_angstrom": 1.709, "share_of_its_oxygens_on_Si": 0.25, "share_of_its_oxygens_on_Hf": 0.5}}, "Si_O_Si_bridges": 42, "oxygens_on_one_Si": 12, "O_O_bonds": 0}, "structure_from_the_learned_potentials": {"cell_angstrom": [10.5, 10.5, 30.0], "elements": "Si Si O O O Si O Si Si O O Si O O Si O O O O O O Si O O Si Si Si Si O O O Si O O O O Si O Si O O O O O Si O O O Si O O Si O Si O O Si O O O Si O Si O O O O O Si O Si O O O O Hf O Hf O Hf O O Hf O Hf Hf O O Hf O O O Hf O Hf O Hf O O O Hf O Hf O Hf Hf O Hf O O O O O O O O O O O O Hf O O O O Hf Hf O O Hf O O O Hf Hf Hf O Hf O O Hf O O O O O O O Ba V O V O O V Ba O O O O Ba O O Ba V O", "tags": "0110110001000111101101101011110110011101111111001001001110100000110001002121111122221222211212122111112211122121112121212212121212222122211122111111111111111111111111", "positions_angstrom": [[5.265, 9.789, 6.283], [7.249, 5.966, 9.233], [1.402, 6.334, 13.698], [4.364, 3.748, 6.688], [8.264, 5.354, 10.372], [2.823, 5.893, 13.065], [2.082, 4.79, 7.339], [4.171, 7.804, 8.297], [0.012, 1.104, 7.01], [3.299, 9.637, 11.984], [4.382, 6.175, 8.016], [0.307, 8.926, 6.019], [2.952, 1.602, 7.493], [2.592, 2.568, 17.203], [9.654, 7.41, 11.223], [7.884, 2.94, 13.056], [4.958, 3.474, 13.247], [5.263, 8.869, 7.661], [8.475, 0.785, 11.723], [6.338, 7.15, 9.699], [6.665, 4.502, 8.809], [4.019, 8.285, 11.433], [1.79, 2.928, 9.228], [0.81, 10.486, 6.122], [8.356, 2.374, 11.623], [8.231, 9.89, 6.256], [0.484, 7.69, 13.746], [6.74, 7.374, 12.62], [2.705, 4.474, 12.288], [9.686, 3.3, 11.145], [0.596, 0.721, 8.508], [5.432, 4.912, 13.87], [2.165, 9.83, 17.103], [3.448, 6.298, 5.647], [4.139, 8.991, 5.357], [8.171, 7.5, 11.897], [3.685, 0.59, 11.335], [6.267, 5.847, 12.823], [2.056, 1.378, 8.826], [3.263, 7.012, 12.01], [9.43, 8.256, 9.832], [9.597, 7.334, 14.536], [7.003, 8.146, 14.043], [3.009, 5.336, 18.405], [9.735, 4.696, 10.31], [3.132, 1.945, 12.075], [1.498, 8.148, 5.228], [10.365, 4.466, 8.815], [3.454, 6.723, 17.784], [6.758, 9.815, 5.597], [2.825, 8.132, 7.438], [6.002, 3.352, 9.718], [8.307, 6.558, 8.108], [2.994, 7.885, 5.83], [3.907, 8.26, 9.822], [2.903, 0.56, 9.898], [3.878, 3.382, 12.007], [8.932, 0.849, 6.647], [0.122, 8.202, 12.255], [9.318, 9.075, 5.329], [3.603, 5.219, 6.908], [0.397, 2.699, 6.9], [4.455, 2.186, 7.295], [5.073, 0.924, 6.458], [4.759, 3.77, 10.7], [10.475, 5.992, 11.036], [5.297, 2.321, 8.694], [10.45, 8.149, 7.437], [1.056, 3.74, 8.008], [5.573, 8.318, 11.974], [9.045, 8.014, 8.266], [8.076, 9.159, 7.688], [2.106, 5.746, 24.713], [9.645, 7.612, 17.4], [9.101, 5.746, 24.709], [9.257, 8.804, 19.26], [1.28, 8.867, 14.511], [7.237, 5.952, 20.703], [9.007, 1.973, 16.427], [3.994, 0.85, 20.669], [9.095, 2.937, 24.769], [2.1, 0.496, 24.719], [0.352, 1.788, 24.347], [0.356, 0.534, 22.763], [0.24, 6.101, 20.651], [9.108, 9.625, 23.249], [9.106, 0.498, 24.72], [0.352, 3.261, 22.96], [3.854, 7.036, 24.345], [4.124, 0.515, 18.634], [3.418, 7.993, 18.855], [5.603, 8.186, 24.772], [6.498, 5.288, 17.016], [5.599, 0.496, 24.705], [9.098, 1.535, 18.234], [7.361, 0.529, 22.763], [2.104, 4.374, 23.242], [9.018, 1.663, 20.736], [4.796, 1.226, 16.149], [0.525, 5.459, 16.17], [7.323, 0.543, 20.622], [5.504, 9.865, 21.063], [9.099, 4.372, 23.243], [7.339, 5.782, 22.763], [1.762, 9.723, 19.119], [3.78, 7.602, 20.904], [0.179, 2.676, 18.944], [5.596, 4.376, 23.246], [2.106, 2.938, 24.77], [5.71, 1.844, 21.005], [2.104, 8.188, 24.771], [8.587, 5.016, 16.928], [1.517, 3.955, 20.903], [6.916, 4.972, 18.97], [7.358, 8.507, 22.96], [7.241, 2.064, 18.997], [5.599, 5.744, 24.724], [2.52, 7.216, 16.537], [3.841, 0.527, 22.758], [8.826, 9.576, 21.105], [5.604, 9.618, 23.242], [5.596, 2.936, 24.77], [10.41, 10.421, 18.608], [3.854, 8.503, 22.952], [7.771, 10.127, 18.774], [3.848, 1.787, 24.339], [0.342, 2.193, 20.974], [3.85, 3.25, 22.944], [5.27, 3.455, 17.559], [7.353, 7.036, 24.347], [0.356, 8.507, 22.95], [0.358, 5.784, 22.758], [7.346, 3.256, 22.95], [5.793, 3.332, 19.612], [0.356, 7.04, 24.341], [2.105, 9.624, 23.244], [3.858, 5.78, 22.761], [1.998, 3.734, 18.901], [1.85, 1.056, 20.282], [3.772, 2.824, 19.603], [7.349, 1.79, 24.341], [9.108, 8.186, 24.772], [9.179, 4.712, 21.2], [5.692, 7.158, 20.528], [2.798, 9.445, 20.946], [6.33, 4.621, 15.152], [8.881, 6.993, 20.102], [7.225, 7.206, 16.506], [9.557, 3.725, 14.747], [10.018, 5.909, 17.346], [3.988, 9.128, 15.253], [4.164, 1.999, 17.451], [2.181, 6.539, 20.976], [5.789, 4.521, 21.197], [8.176, 8.067, 15.388], [6.468, 0.967, 13.828], [8.151, 9.621, 15.835], [0.386, 5.308, 18.803], [4.02, 5.715, 14.169], [0.649, 8.197, 19.737], [7.014, 9.98, 10.106], [5.265, 0.701, 11.379], [7.217, 2.595, 10.436], [5.663, 9.262, 17.436], [2.492, 8.803, 15.797], [4.968, 6.572, 17.273]]}, "structure_after_r2SCAN": {"cell_angstrom": [10.5, 10.5, 30.0], "elements": "Si Si O O O Si O Si Si O O Si O O Si O O O O O O Si O O Si Si Si Si O O O Si O O O O Si O Si O O O O O Si O O O Si O O Si O Si O O Si O O O Si O Si O O O O O Si O Si O O O O Hf O Hf O Hf O O Hf O Hf Hf O O Hf O O O Hf O Hf O Hf O O O Hf O Hf O Hf Hf O Hf O O O O O O O O O O O O Hf O O O O Hf Hf O O Hf O O O Hf Hf Hf O Hf O O Hf O O O O O O O Ba V O V O O V Ba O O O O Ba O O Ba V O", "tags": "0110110001000111101101101011110110011101111111001001001110100000110001002121111122221222211212122111112211122121112121212212121212222122211122111111111111111111111111", "positions_angstrom": [[5.265, 9.789, 6.283], [7.255, 5.965, 9.231], [1.368, 6.369, 13.735], [4.364, 3.748, 6.688], [8.269, 5.366, 10.369], [2.807, 5.948, 13.111], [2.082, 4.79, 7.339], [4.171, 7.804, 8.297], [0.012, 1.104, 7.01], [3.281, 9.676, 11.985], [4.382, 6.175, 8.016], [0.307, 8.926, 6.019], [2.952, 1.602, 7.493], [2.786, 2.84, 17.447], [9.688, 7.454, 11.239], [7.97, 3.024, 13.162], [5.0, 3.59, 13.295], [5.263, 8.869, 7.661], [8.459, 0.859, 11.796], [6.337, 7.148, 9.689], [6.665, 4.502, 8.809], [3.979, 8.322, 11.417], [1.787, 2.928, 9.225], [0.81, 10.486, 6.122], [8.367, 2.455, 11.704], [8.231, 9.89, 6.256], [0.557, 7.801, 13.798], [6.73, 7.449, 12.563], [2.722, 4.522, 12.343], [9.688, 3.337, 11.156], [0.596, 0.721, 8.508], [5.43, 5.029, 13.968], [2.233, 10.009, 17.234], [3.448, 6.298, 5.647], [4.139, 8.991, 5.357], [8.192, 7.514, 11.896], [3.692, 0.635, 11.362], [6.275, 5.949, 12.91], [2.056, 1.378, 8.826], [3.228, 7.069, 12.049], [9.442, 8.275, 9.833], [9.634, 7.608, 14.591], [6.97, 8.368, 13.908], [3.202, 5.622, 18.629], [9.746, 4.723, 10.31], [3.187, 1.989, 12.145], [1.498, 8.148, 5.228], [10.365, 4.466, 8.815], [3.68, 7.006, 18.019], [6.758, 9.815, 5.597], [2.825, 8.132, 7.438], [5.986, 3.366, 9.735], [8.307, 6.558, 8.108], [2.994, 7.885, 5.83], [3.855, 8.26, 9.811], [2.915, 0.617, 9.926], [3.909, 3.442, 12.064], [8.932, 0.849, 6.647], [0.156, 8.249, 12.284], [9.318, 9.075, 5.329], [3.603, 5.219, 6.908], [0.397, 2.699, 6.9], [4.455, 2.186, 7.295], [5.073, 0.924, 6.458], [4.74, 3.795, 10.714], [10.482, 6.027, 11.031], [5.297, 2.321, 8.694], [10.45, 8.149, 7.437], [1.056, 3.74, 8.008], [5.551, 8.335, 11.883], [9.045, 8.014, 8.266], [8.076, 9.159, 7.688], [2.326, 6.103, 24.959], [9.654, 7.825, 17.787], [9.321, 6.103, 24.955], [9.498, 9.11, 19.558], [1.469, 8.884, 14.576], [7.435, 6.272, 20.926], [9.244, 2.236, 16.659], [4.187, 1.177, 20.914], [9.314, 3.294, 25.015], [2.32, 0.853, 24.965], [0.572, 2.145, 24.593], [0.576, 0.891, 23.009], [0.476, 6.381, 20.876], [9.328, 9.982, 23.495], [9.326, 0.854, 24.966], [0.572, 3.617, 23.206], [4.073, 7.393, 24.591], [4.245, 0.747, 18.862], [3.633, 8.282, 19.074], [5.823, 8.543, 25.018], [6.622, 5.472, 17.167], [5.819, 0.852, 24.951], [9.315, 1.838, 18.471], [7.581, 0.886, 23.009], [2.324, 4.73, 23.488], [9.206, 1.996, 21.01], [4.978, 1.49, 16.41], [0.552, 5.89, 16.324], [7.529, 0.859, 20.859], [5.714, 10.188, 21.316], [9.319, 4.728, 23.489], [7.559, 6.139, 23.009], [1.986, 10.063, 19.304], [3.996, 7.952, 21.145], [0.372, 2.998, 19.186], [5.816, 4.733, 23.492], [2.326, 3.295, 25.016], [5.916, 2.162, 21.233], [2.323, 8.545, 25.017], [8.675, 5.202, 17.113], [1.737, 4.317, 21.119], [7.08, 5.329, 19.172], [7.578, 8.863, 23.206], [7.45, 2.363, 19.225], [5.818, 6.101, 24.97], [2.789, 7.458, 16.723], [4.061, 0.884, 23.004], [9.05, 9.92, 21.367], [5.824, 9.974, 23.488], [5.816, 3.293, 25.016], [10.63, 10.746, 18.871], [4.074, 8.86, 23.198], [7.998, 10.416, 19.012], [4.068, 2.144, 24.585], [0.514, 2.555, 21.228], [4.07, 3.607, 23.19], [5.474, 3.725, 17.776], [7.572, 7.392, 24.593], [0.576, 8.863, 23.196], [0.578, 6.14, 23.004], [7.566, 3.613, 23.196], [6.019, 3.648, 19.842], [0.576, 7.397, 24.587], [2.325, 9.981, 23.49], [4.077, 6.136, 23.007], [2.194, 4.018, 19.136], [2.058, 1.441, 20.539], [4.003, 3.11, 19.801], [7.569, 2.147, 24.587], [9.328, 8.543, 25.018], [9.443, 4.966, 21.434], [5.91, 7.482, 20.77], [3.013, 9.792, 21.159], [6.294, 4.808, 15.29], [9.128, 7.325, 20.494], [7.349, 7.355, 16.374], [9.6, 3.942, 14.899], [10.078, 6.168, 17.58], [4.134, 9.421, 15.433], [4.347, 2.253, 17.714], [2.402, 6.892, 21.231], [6.027, 4.83, 21.44], [8.121, 8.312, 15.24], [6.472, 1.03, 13.863], [8.049, 9.857, 15.764], [0.558, 5.601, 18.99], [3.996, 5.802, 14.226], [0.907, 8.518, 19.912], [7.053, 10.081, 10.109], [5.273, 0.716, 11.407], [7.182, 2.662, 10.542], [5.917, 9.529, 17.638], [2.643, 9.004, 15.929], [5.213, 6.859, 17.547]]}, "run_times": ["melt and quench of 2 cells with the learned potential PET-MAD, 64 runs (166 atoms): 2,913 to 5,235 s each on 4 vCPUs (AMD EPYC, Intel Xeon).", "r²SCAN relaxation, 128 runs (166 atoms): 122 to 1,188 s each on 16 vCPUs (AMD EPYC, Intel Xeon).", "HSE06 single point, 4 runs (166 atoms): 581 to 1,053 s each on 16 vCPUs (AMD EPYC)."]}